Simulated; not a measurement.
{"formula": "Rb4SrCd3F12", "space_group": "Im-3m", "property": "band gap", "method": {"name": "HSE06, without phonons or spin–orbit coupling, but for the values that name the coupling", "program": "dft"}, "notes": ["Whether the gap is direct is left open, since the calculated cell is nearly 4 copies of a smaller one, whose bands it folds together."], "values": {"band_gap_eV": 5.77, "gap_type": null, "least_direct_gap_eV": null, "band_gap_with_spin_orbit_eV": 5.76}, "structure": {"cell": {"a": 8.983}, "sites": [["Rb", "8c", 0.25, 0.25, 0.25], ["Sr", "2a", 0, 0, 0], ["Cd", "6b", 0, 0.5, 0.5], ["F", "12d", 0.25, 0, 0.5], ["F", "12e", 0.259, 0, 0]], "relaxed_in": "r²SCAN", "starting_structure": "a calculated one from the Alexandria database"}, "ground_state": {"method": "r²SCAN", "program": "dft", "energy_above_hull_meV_per_atom": 27, "band_gap_eV": 4.51, "magnetic_order": "none"}, "notes_on_the_results": {"notes": ["The gap with spin–orbit coupling is HSE06's, less the 0.01 eV that the coupling takes from the gap in r²SCAN on this structure."], "on_the_method": {"known_error": "In our tests on ten ionic halides to which it gave 4 to 6 eV, HSE06 was 1.1 to 2.6 eV narrower than the measured band gap."}}, "run_times": {"this_property": ["HSE06 single point with band energies (20 atoms, 3×3×3 k-mesh, bands at 2 k-points): 38 s on 16 vCPUs (Intel Xeon).", "r²SCAN+SOC single point with band energies (20 atoms, 3×3×3 k-mesh, with a search for the band edges over many further k-points): 15 s on 16 vCPUs (Intel Xeon).", "Together these used 14 vCPU-minutes.", "Of these, the runs added for a study of the band edges with spin–orbit coupling (methods run: r²SCAN+SOC) used 4.0 vCPU-minutes.", "A calculation may also rest on runs that weren't added for it."]}}